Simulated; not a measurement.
{"formula": "Ni3ZnSi2", "space_group": "P6/mmm", "property": "optical response and colour of a metal", "method": {"name": "r²SCAN", "program": "dft", "known_error": "In our tests on 21 metals, its reflectance near 633 nm missed the measured one by 4 percentage points in the median, but by 19 to 28 in copper, TiN and AuAl₂, and in an earlier test by 38 in VN."}, "notes": ["The spectrum is that of independent particles, without local fields or spin–orbit coupling. The free electrons' damping isn't calculated, but taken as 0.1 eV. The transitions between bands are smeared by 0.1 eV, and their lifetimes, which would smooth peaks and dips, are left out.", "A reflectance is a flat surface's at normal incidence, and the colour is that of its mirror reflection in daylight. They and ε are means over polarisations. The film is free-standing and has that mean ε, and the sunlight is AM1.5G. The sphere is far smaller than the wavelength, and a value for a range is a mean over photon energy. The dip is the lowest clear local minimum from 390 to 750 nm, and its place is only rough.", "The lowest plasmon is taken as the first energy at which ε₁ rises through zero with an ε₂ under 2, or under 5 if that zero is sharp. The strongest peak of energy loss can lie far higher."], "values": {"unscreened_plasma_energy_of_free_electrons_eV": 5.37, "least_unscreened_plasma_energy_over_polarisations_eV": 3.3, "polarisation_of_plasmon_and_onset": "along c", "lowest_plasmon_eV": 3.44, "interband_onset_eV": null, "width_of_clear_window_above_plasmon_eV": 0.0, "reflectance_percent": {"450 nm": 46, "550 nm": 60, "633 nm": 65, "650 nm": 64}, "permittivity_at_633_nm": {"ε1": -10, "ε2": 22}, "dip_in_reflectance": {"wavelength_nm": 710, "reflectance_percent": 62}, "interband_ε2": {"0.5 eV": 22, "0.75 eV": 21, "1 eV": 24, "1.25 eV": 28, "1.5 eV": 28, "2 eV": 20, "3 eV": 7.6, "5 eV": 8.2}, "plasmonic_quality_−ε1/ε2_at_633_nm": 0.46, "colour_CIELAB": {"L*": 82, "a*": 0, "b*": 13, "C*": 13}, "sunlight_absorbed_by_an_opaque_piece_percent": 39, "daylight_through_a_10_nm_film_percent": 29, "width_of_hyperbolic_range_eV": 0.0, "absorption_of_a_small_sphere_in_water_um2_per_um3": {"400 to 700 nm": 21, "700 to 1350 nm": 4.0}, "mean_interband_ε2_from_800_to_2500_nm": 24}, "structure": {"cell": {"a": 4.917, "c": 3.685}, "sites": [["Ni", "3f", 0.5, 0, 0], ["Zn", "1a", 0, 0, 0], ["Si", "2d", "1/3", "2/3", 0.5]], "relaxed_in": "r²SCAN", "starting_structure": "a calculated one from the Alexandria database"}, "ground_state": {"method": "r²SCAN", "program": "dft", "energy_above_hull_meV_per_atom": 31, "magnetic_order": "none"}, "notes_on_the_results": {"notes": ["The free electrons' plasma energy is 5.37 eV (3.3 across c and 8.1 along c). The plasmon is given for light polarised along c, where the crystal conducts best. With the transitions between bands, the lowest plasmon lies at 3.44 eV, where that polarisation's ε₁ rises through zero and ε₂, with the free electrons' part, is 4.5. With such a loss a zero counts only if its width is under a fifth of its energy, and this one's width is 0.45 eV. By axis, the lowest plasmons are: none under 8 eV (a zero at 0.59 eV is too damped) across c and 3.44 eV along c.", "Up to 8 eV, the mean ε₂ of the transitions between bands has local peaks of 29 at 1.4 eV and 12 at 5.5 eV. For light polarised along c, the ε₂ of the transitions between bands is already over 1 at 0.3 eV, the lowest energy that is looked at, so no onset is given. It is over 1 at the plasmon, so no clear window, in which it would stay under 1, opens there.", "At 633 nm, depending on the polarisation, it reflects 64% across c and 68% along c, a contrast of 4 points.", "Between 0.5 and 5 eV, a small sphere of it in water absorbs with its most prominent peak at 3.30 eV, where its cross-section for each volume is 49 μm² per μm³ and ε is −3.0 + 3.9i for the polarisation that absorbs most. The sphere's plasmon needs ε₁ near −3.5 and a small ε₂.", "From 0.59 eV to 1.53 eV, ε₁ is negative for one polarisation and positive for another, and that is the widest of several such stretches. But to count as hyperbolic it has to be larger in size than ε₂ in both, and no such range is 0.05 eV wide. Within that stretch it comes nearest at 0.99 eV, where ε is 17 + 27i across c and −54 + 25i along c.", "The remaining notes are on the crystal's structure and ground state.", "Another structure of this formula, one from the Materials Project in space group P1, lies 16 meV per atom below the crystal."]}, "run_times": {"this_property": ["r²SCAN single point with independent-particle optics (6 atoms, 972 k-points, 79 bands, k·p interpolation between the k-points): 76 s on 4 vCPUs (Intel Xeon)."]}}